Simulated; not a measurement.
{"series": "The residual resistivity of ScAl (CsCl type) as it loses its order", "what_changes": "the long-range chemical order, and lastly the lattice", "about": "These values are gathered from the members' own records, and the series may have further members that aren't given here. A pair of members is compared in the methods that have both. The methods disagree on it if two put it in opposite orders, each by more than any stated margin, and it's otherwise too close to tell if one is within that margin. Signs are counted likewise. A percentage is null where the mean size is within the margin. Agreement between methods doesn't show that they're right.", "quantities": [{"quantity": "the residual resistivity, in µΩ·cm", "methods_and_checks": [{"for": ["an order of 0.75", "an order of 0.00"], "about": "The Kubo–Greenwood formula on plane-wave DFT in VASP, with our own extrapolation from an added scattering rate η to none, in three random supercells of about 200 sites, with their atoms at rest after relaxations by a learned potential and then PBEsol. The cells' scatter leaves a value unsure by several per cent or more, in all the methods alike, so close members' order is unsure. We didn't calculate whether a crystal would hold so much disorder. We compared about 680 of our results with about 3 defects for each 100 sites, in PBEsol, with the dilute limit by another method and program, which they needn't match exactly. In hosts with ample carriers, about 530 defects with no spin gave a median of 0.99 times that limit, with four fifths between 0.78 and 1.22 times, and all between 0.3 and 2.5. Another 70 weak scatterers, whose limit is under 5 µΩ·cm, gave 0.8 to 2.3 times, and 34 that were run with spin 0.2 to 1.9. In semimetals and other hosts with few carriers, 46 gave 0.1 to 3.3 times. That leaves out the cases that we call unresolved and ten whose guests lay in another place, and no larger amount was compared. The functionals share these errors, so their spread is no bound on them. This method narrowly passed its lab check on crystals. r²SCAN (or PBEsol, for three with moments) was off by a factor of 1.32 on average, where our limit for passing is 1.35, against the measured residual resistivities of 21 crystals with 2 to 26% of vacancies or solutes. It gave 0.6 to 1.3 times the measured value, but 3.5 times for one nitride whose perfect crystal is unstable. It put in the right order all ten pairs that differ only in amount, and whose measured values differ by over 20%. None had interstitials or exchanged atoms, and none was of NiAl, TiN, Ru, Mo, Rh or Ir."}, {"for": ["amorphous"], "about": "The Kubo–Greenwood formula on plane-wave DFT in VASP, with our own extrapolation from an added scattering rate η to none, in three glasses of about 140 atoms that a learned potential quenched, with their atoms at rest after relaxations by a learned potential and then PBEsol. The cells' scatter leaves a value unsure by several per cent or more, in all the methods alike, so close members' order is unsure. We haven't tested the size of the glass's cell, or the speed of its quench. This method missed its lab check on glasses. r²SCAN (or PBEsol, for one with moments) was off by a factor of 1.5 on average, where our limit for passing is 1.35, against the measured resistivities of 14 amorphous alloys of transition metals with Si, Al or N. It was too low for 12 of them, and sevenfold too low for the richest in Si. It also put two of Ti with Si in the wrong order, among three pairs that differ only in composition. All were of two elements, only one had N, and none had Cu, Ru, Rh, Ir, B, C, O or two transition metals."}], "members": [{"member": "an order of 0.75", "note": "Its moments began parallel, and its electrons' spins never flip. Unaligned moments or spin–orbit coupling could raise the value. r²SCAN tends to overestimate metals' moments.", "PBEsol": 153.0, "r²SCAN": 157.0, "LDA": 156.0}, {"member": "an order of 0.00", "note": "Its moments began parallel, and its electrons' spins never flip. Unaligned moments or spin–orbit coupling could raise the value. r²SCAN tends to overestimate metals' moments. In the relaxation up to 50% of a cell's atoms on sites moved by over 0.6 Å, so the lattice has partly rebuilt itself, and the name says only how it began. A cell changed its shape by 4%, which a film's surroundings might not allow.", "PBEsol": 169.0, "r²SCAN": 181.0, "LDA": 169.0}, {"member": "amorphous", "note": "A relaxation stopped early, with forces of up to 0.09 eV/Å and pressures of up to 0.1 GPa.", "r²SCAN": 183.0, "PBEsol": 177.0, "LDA": 178.0}], "agreement": {"margin": 2.0, "all methods": {"on_each_member's_sign": {"agree": 3, "disagree": 0}, "on_each_pair's_order": {"agree": 2, "disagree": 0, "too_close_to_tell": 1}}, "r²SCAN against PBEsol": {"on_each_member's_sign": {"agree": 3, "disagree": 0}, "on_each_pair's_order": {"agree": 2, "disagree": 0, "too_close_to_tell": 1}, "mean_difference": 7.33, "mean_absolute_difference_as_percent_of_the_mean_size": 4.4, "mean_absolute_difference_in_changes_between_members_as_percent_of_their_mean_size": 33.3}, "LDA against PBEsol": {"on_each_member's_sign": {"agree": 3, "disagree": 0}, "on_each_pair's_order": {"agree": 3, "disagree": 0}, "mean_difference": 1.33, "mean_absolute_difference_as_percent_of_the_mean_size": 0.8, "mean_absolute_difference_in_changes_between_members_as_percent_of_their_mean_size": 12.5}}}]}